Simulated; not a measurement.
{"formula": "HfZr3Pd12", "space_group": "P4/mmm", "property": "Bader charges", "method": {"name": "r²SCAN, with Bader's analysis of the density", "program": "our DFT code", "known_error": "In our tests on over 100 crystals, our DFT code's and VASP's mean charges of an element differed by 0.01 e in the median, and by about 0.3 e at most, in perchlorates, where our DFT code's match a calculation with all the electrons."}, "notes": ["A Bader charge is not an oxidation state: in a salt it's usually smaller, and in an alloy it also counts how the atoms share the space.", "Our own script averages the atoms' charges, and gives any maximum of the density on a bond between two like atoms of a non-metal or metalloid to those atoms.", "Electrons between the atoms, as in an electride, count as an atom's unless the density has a maximum there.", "The values leave out spin–orbit coupling."], "values": {"mean_charges_e": {"Hf": 1.85, "Zr": 1.81, "Pd": -0.61}, "mean_basin_volumes_Å3": {"Hf": 12.4, "Zr": 12.5, "Pd": 17.1}}, "structure": {"cell": {"a": 3.992, "c": 15.993}, "sites": [["Hf", "1a", 0, 0, 0], ["Zr", "1b", 0, 0, 0.5], ["Zr", "2g", 0, 0, 0.2496], ["Pd", "1c", 0.5, 0.5, 0], ["Pd", "1d", 0.5, 0.5, 0.5], ["Pd", "2h", 0.5, 0.5, 0.2492], ["Pd", "4i", 0, 0.5, 0.124], ["Pd", "4i", 0, 0.5, 0.3747]], "relaxed_in": "r²SCAN", "starting_structure": "a calculated one from the Alexandria database"}, "ground_state": {"method": "r²SCAN", "program": "our DFT code", "energy_above_hull_meV_per_atom": 25, "magnetic_order": "none"}, "run_times": {"this_property": ["Our DFT code, r²SCAN single point with Bader charges (16 atoms, 864 k-points): 38 s on 16 vCPUs (Intel Xeon)."]}}